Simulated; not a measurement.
{"formula": "AcCuIrO5", "space_group": "P-1", "property": "magnetic ground state among collinear orders", "method": {"name": "r²SCAN+U (U = 3 eV on Cu)", "program": "dft", "known_error": "It can choose the wrong order, or give one to a crystal that really has none, and on three antiferromagnets of divalent Cu in our tests, r²SCAN with a U made the strongest coupling 1.3 to 1.9 times the measured one."}, "notes": ["The moments are spins alone, and a site's is that within a sphere whose radius is about 0.4 of its atom's shortest bond. That holds only a third to three quarters of a 4d or 5d ion's spin.", "A label such as Ir2 counts that element's sites, in the structure's order.", "The values leave out spin–orbit coupling.", "The magnetic orders were compared without spin–orbit coupling, which is strong on Ir, and can change which is lowest.", "Where Cu is beyond divalent, the gap and the moments can be false: r²SCAN with a U gave both to LaCuO₃, whose films are paramagnetic metals (Wang et al., arXiv:2504.07369, 2025).", "With a U, an order of the d orbitals can distort a crystal far more than it really does."], "caution": "Some of these results are doubtful; see the notes after them.", "values": {"magnetic_order": "antiferromagnetic", "kind_of_order_is_decided_in_this_method": true, "net_moment_μB_per_formula_unit": 0.0, "site_moments_μB": {"Cu": [0.57, -0.57], "Ir2": [0.72, -0.72], "Ir1": [0.79, -0.79], "O2": [0.06, -0.06], "O1": [0.09, -0.09], "O4": [0.14, -0.14], "O3": [0.22, -0.22], "O5": [0.11, -0.11]}, "with_spin_orbit": null, "without_it_on_the_same_k_points": null, "list_of_orders": [{"order": "spins opposed in none of the Cu–Ir2 pairs at 3.04 Å, all of the Cu–Cu pairs at 3.10 Å, all of the Ir1–Ir2 pairs at 3.53 Å, none of the Cu–Ir1 pairs at 3.62 Å, all at 3.81 Å and all at 4.55 Å", "energy_meV_per_magnetic_atom": -49}, {"order": "the ground state's order (spins opposed in none of the Cu–Ir2 pairs at 3.04 Å, all of the Cu–Cu pairs at 3.10 Å, all of the Ir1–Ir2 pairs at 3.53 Å, none of the Cu–Ir1 pairs at 3.62 Å, all at 3.81 Å and none at 4.55 Å)", "energy_meV_per_magnetic_atom": -48}, {"order": "spins opposed in all of the Cu–Ir2 pairs at 3.04 Å, none of the Cu–Cu pairs at 3.10 Å, all of the Ir1–Ir2 pairs at 3.53 Å, none of the Cu–Ir1 pairs at 3.62 Å, none at 3.81 Å and none at 4.55 Å", "energy_meV_per_magnetic_atom": -43}, {"order": "spins opposed in none of the Cu–Ir2 pairs at 3.04 Å, all of the Cu–Cu pairs at 3.10 Å, none of the Ir1–Ir2 pairs at 3.53 Å, all of the Cu–Ir1 pairs at 3.62 Å, none at 3.81 Å and none at 4.55 Å", "energy_meV_per_magnetic_atom": -30}, {"order": "Cu opposed to Ir (spins opposed in all of the Cu–Ir2 pairs at 3.04 Å, none of the Cu–Cu pairs at 3.10 Å, none of the Ir1–Ir2 pairs at 3.53 Å, all of the Cu–Ir1 pairs at 3.62 Å, all at 3.81 Å and all at 4.55 Å)", "energy_meV_per_magnetic_atom": -22}, {"order": "parallel spins (0.8 μB on only half of the Ir)", "energy_meV_per_magnetic_atom": 0}]}, "structure": {"cell": {"a": 5.368, "b": 5.892, "c": 7.058, "alpha": 98.06, "beta": 93.35, "gamma": 112.78}, "sites": [["Cu", "2i", 0.4177, 0.8095, 0.3081], ["Ac", "2i", 0.3145, 0.6276, 0.7807], ["Ir", "1a", 0, 0, 0], ["Ir", "1b", 0, 0, 0.5], ["O", "2i", 0.0915, 0.7208, 0.4268], ["O", "2i", 0.183, 0.0268, 0.7609], ["O", "2i", 0.2197, 0.3534, 0.0809], ["O", "2i", 0.2936, 0.9081, 0.0952], ["O", "2i", 0.3782, 0.2383, 0.4849]], "relaxed_in": "r²SCAN+U (U = 3 eV on Cu)", "starting_structure": "a calculated one from the Alexandria database"}, "ground_state": {"method": "r²SCAN+U", "program": "dft", "energy_above_hull_meV_per_atom": 11}, "notes_on_the_results": {"notes": ["By their coarse meshes of k-points, the list's energies can be several meV off.", "The crystal's relaxation began in space group C2/c with 16 atoms in the primitive cell, and didn't keep that symmetry.", "Spins are parallel out to 3.04 Å, and opposed in all of the Cu–Cu pairs at 3.10 Å and in all of the Cu–Ir2 pairs at 3.16 Å. The pairs that O bridges at over 140° are Cu–O–Ir at 3.62 Å (142°), all parallel.", "No state is clearly lower than this one, of those found from 33 collinear starts. The list's distances and energies, per Cu or Ir atom, are from rougher runs with fewer k-points, on one structure close to the final one. With the two compared states relaxed and with the full k-points, this state lies 194 meV per Cu or Ir atom below parallel spins. With the full k-points, and relaxed, the order that promised the most (at −49 in the rougher runs) lies 0.7 meV per Cu or Ir atom below this state. In the list, the lowest state with parallel spins has a net 2.0 μB per formula unit, and the compared run has 3.0. The list leaves out further states, from −42 up. In the list, the states at −30, −22 and 0 are metals.", "This order's structure is far from that of the state with which it's compared, and no relaxation from it ended with parallel spins, so their difference needn't be a coupling of the spins.", "Parallel spins lie far closer to this order in the list, so they have a lower state than the one that was relaxed. The final difference is then too large for a coupling of the spins.", "The electrons with a U may settle in several states, and this is the lowest that a search found in this cell. The orbitals with a U have less symmetry than the starting structure, and the atoms were free to follow.", "The crystal has moments on Ir, which has no U, and in our tests on such compounds the gap in r²SCAN+U was typically a third of HSE06's."]}}